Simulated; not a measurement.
{"formula": "RbCrSbCl6", "space_group": "C2", "property": "effective masses", "method": {"name": "r²SCAN+U+rVV10 without spin–orbit coupling or phonons, as the bare bands' conductivity masses, averaged over each edge's carriers at 300 K", "program": "The DFT code and BoltzTraP2 26.3.1"}, "notes": ["A carrier's mass is the harmonic mean over directions.", "The distance to the next band is the least at one k-point, among the states within 0.1 eV of the edge.", "The masses are averaged over magnetic domains.", "The moments are held in their order, which a real crystal may have lost at 300 K. Another order, even of nearly the same energy, can halve or double a heavy mass.", "Values are capped at 50 mₑ. A heavier mass is only rough, and the interpolation's noise can make it far too light.", "These masses can depend strongly on the U, and with the same U two codes differed by a quarter in one of our tests. Real carriers in such a crystal may hop as small polarons, which are left out.", "The remaining notes are on the crystal's structure and ground state.", "In our tests on five chlorides and bromides, the gap in r²SCAN with a U was up to 1.5 eV too narrow.", "r²SCAN+U+rVV10 can choose the wrong magnetic order, or give one to a crystal that really has none."], "caution": "Some of these results are doubtful; see the notes after them.", "structure": {"cell": {"a": 6.812, "b": 11.769, "c": 6.91, "beta": 91.81}, "sites": [["Rb", "2a", 0, 0, 0], ["Cr", "2b", 0, 0.6733, 0.5], ["Sb", "2b", 0, 0.3402, 0.5], ["Cl", "4c", 0.1167, 0.5307, 0.7215], ["Cl", "4c", 0.1683, 0.2006, 0.7281], ["Cl", "4c", 0.1677, 0.8179, 0.6953]], "relaxed_in": "r²SCAN+U+rVV10 (U = 1 eV on Cr)", "starting_structure": "a calculated one from the Alexandria database"}, "values": {"electron_mass_mₑ": 12, "electron_masses_by_direction_mₑ": {"along b": 7.6, "at 17° from [101]": 13, "at 18° from [10−1]": 26}, "electron_density_of_states_mass_mₑ": 7.2, "effective_density_of_conduction_states_at_300_K_per_cm3": 4.9e+20, "distance_to_the_next_conduction_band_of_its_spin_eV": 0.72, "hole_mass_mₑ": "over 50", "hole_masses_by_direction_mₑ": {"at 21° from the normal to the ab plane": "over 50", "across that direction": "over 50"}, "hole_density_of_states_mass_mₑ": 22, "effective_density_of_valence_states_at_300_K_per_cm3": 2.6e+21, "distance_to_the_next_valence_band_of_its_spin_eV": 0.7}, "ground_state": {"method": "r²SCAN+U+rVV10", "program": "dft", "energy_above_hull_meV_per_atom": 91, "magnetic_order": "antiferromagnetic"}, "notes_on_the_results": {"notes": ["Holes: 540 mₑ at 21° from the normal to the ab plane and 290 across that direction, with a harmonic mean of 340. Their density-of-states mass, with all bands and valleys, is 21.9 mₑ. At the edge's own wavevector, the next band of its spin lies 0.79 eV lower. Among the states within 0.1 eV of the edge, that vertical distance falls to about 0.70 eV.", "The gap of these bands, 1.79 eV, is well under HSE06's, 3.38, but HSE06 can overstate the gaps of such compounds, so either may be the nearer.", "The magnetic cell is twice as large as the crystal's primitive cell. That folds the bands, so the next band can be the same one, brought from another wavevector."], "on_the_method": {"known_error": "We have no test on magnets or on bands as narrow as its electrons' and holes', whose masses depend strongly on the functional and the U, and whose real carriers often hop as small polarons."}}, "run_times": {"this_property": ["r²SCAN+U+rVV10 single point with band energies, 4 runs (18 atoms, 90 k-points, spin-polarised): from 76 s (bands at 50 k-points) to 3.7 min (bands at 320 k-points) on 16 vCPUs (Intel Xeon), summing to 11 min.", "BoltzTraP2, band interpolation and Boltzmann transport (18 atoms, 4 bands, 150 irreducible k-points): 2 s on 4 vCPUs (Intel Xeon).", "Together these used 2.9 vCPU-hours."]}}